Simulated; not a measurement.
{"series": "Rh(CH3NC(CH3)NCH2)(CO)2* → Rh(CO)2* + CH3NC(CH3)NCH2*, on the clean faces of conductors", "what_changes": "the face", "about": "These values are gathered from the members' own records, and the series may have further members that aren't given here. A pair of members is compared in the methods that have both. The methods disagree on it if two put it in opposite orders, each by more than any stated margin, and it's otherwise too close to tell if one is within that margin. Signs are counted likewise. A percentage is null where the mean size is within the margin. Agreement between methods doesn't show that they're right.", "quantities": [{"quantity": "the reaction's energy, in eV", "methods_and_checks": ["Plane-wave PAW DFT. rev-vdW-DF2 made the structures and vibrations, from starts that learned potentials proposed, and r²SCAN+rVV10, optB88-vdW and RPBE are single points on those structures. optB88-vdW is close kin to rev-vdW-DF2, so their agreement shows little, and RPBE has no dispersion, so it binds large fragments too weakly. A star marks what is adsorbed. Each fragment is alone in its cell on a clean face, where a film that grows is crowded and rough. Energies are electronic, with no zero-point energy unless they say so. Against 9 binding energies of H, O and small molecules on Ru, Rh and Ir, derived from measurements, the mean absolute error was 0.33 eV (29% of the mean size) in rev-vdW-DF2, 0.49 (43%) in r²SCAN+rVV10, 0.33 (29%) in optB88-vdW and 0.29 (25%) in RPBE. In rev-vdW-DF2, all of them were too strong. RPBE's error is mostly that of NH₃ and two alkanes, which it binds too weakly or not at all. In rev-vdW-DF2, 7 differences between them of over 0.2 eV (0.61 on average) were 25% off, and 100% had the right sign. So rev-vdW-DF2 missed our pass mark (0.2 eV and 25%, with differences under 50% off and 85% right in sign). Trends between faces are barely tested. No measured case had a halogen, a precursor or a large ligand, or was on Mo or a compound. In all 26 whole reactions that were checked against tabulated enthalpies (of metal halides, carbonyls and RuO₄), all four methods put the way from the gaseous precursor to the film too far uphill, by a mean 1.6 to 1.9 eV a molecule (47% to 57% of the mean size). Their spread doesn't show this error, and how it's shared among the steps is unknown."], "members": [{"member": "Rh(111)", "note": "Rh(CH3NC(CH3)NCH2)(CO)2* has a ligand that touches its Rh only by another atom than the usual C, which is 2.82 Å away. Rh(CO)2* has a ligand that touches its Rh only by another atom than the usual C, which is 2.59 Å away.", "rev-vdW-DF2": -0.2, "r²SCAN+rVV10": -0.2, "optB88-vdW": -0.19, "RPBE": -0.53}, {"member": "RhAl(110)", "rev-vdW-DF2": -0.69, "r²SCAN+rVV10": -0.67, "optB88-vdW": -0.69, "RPBE": -0.69}], "agreement": {"margin": 0.05, "all methods but RPBE": {"on_each_member's_sign": {"agree": 2, "disagree": 0}, "on_each_pair's_order": {"agree": 1, "disagree": 0}}, "all methods": {"on_each_member's_sign": {"agree": 2, "disagree": 0}, "on_each_pair's_order": {"agree": 1, "disagree": 0}}, "r²SCAN+rVV10 against rev-vdW-DF2": {"on_each_member's_sign": {"agree": 2, "disagree": 0}, "on_each_pair's_order": {"agree": 1, "disagree": 0}, "mean_difference": 0.01, "mean_absolute_difference_as_percent_of_the_mean_size": 2.2, "mean_absolute_difference_in_changes_between_members_as_percent_of_their_mean_size": 4.1}, "optB88-vdW against rev-vdW-DF2": {"on_each_member's_sign": {"agree": 2, "disagree": 0}, "on_each_pair's_order": {"agree": 1, "disagree": 0}, "mean_difference": 0.005, "mean_absolute_difference_as_percent_of_the_mean_size": 1.1, "mean_absolute_difference_in_changes_between_members_as_percent_of_their_mean_size": 2.0}, "RPBE against rev-vdW-DF2": {"on_each_member's_sign": {"agree": 2, "disagree": 0}, "on_each_pair's_order": {"agree": 1, "disagree": 0}, "mean_difference": -0.165, "mean_absolute_difference_as_percent_of_the_mean_size": 37.1, "mean_absolute_difference_in_changes_between_members_as_percent_of_their_mean_size": 67.3}}}, {"quantity": "the barrier, as the rise from the reactants to the highest of them, the top and the products, in eV", "methods_and_checks": ["Plane-wave PAW DFT. rev-vdW-DF2 made the structures and vibrations, from starts that learned potentials proposed, and r²SCAN+rVV10, optB88-vdW and RPBE are single points on those structures. optB88-vdW is close kin to rev-vdW-DF2, so their agreement shows little, and RPBE has no dispersion, so it binds large fragments too weakly. A star marks what is adsorbed. Each fragment is alone in its cell on a clean face, where a film that grows is crowded and rough. Energies are electronic, with no zero-point energy unless they say so. Against 15 barriers of small molecules on Ru, Rh, Ir and NiAl, derived from measurements (three are those of functionals that match molecular beams, one of them RPBE), the mean absolute error was 0.41 eV (46% of the mean size) in rev-vdW-DF2, 0.50 (55%) in r²SCAN+rVV10, 0.35 (39%) in optB88-vdW and 0.16 (18%) in RPBE. On average rev-vdW-DF2 put the 7 from the gas 0.56 eV (77%) too low, the 5 splittings on the surface 0.29 eV (31%) too low and the 3 recombinations 0.28 eV (22%) too high. In rev-vdW-DF2, 29 differences between them of over 0.2 eV (0.87 on average) were 58% off, and 86% had the right sign. So rev-vdW-DF2 missed our pass mark (0.2 eV and 25%, with differences under 50% off and 85% right in sign). RPBE met it. Trends between faces are barely tested. No measured case had a halogen, a precursor or a large ligand, or was on Mo or a silicide. In all 26 whole reactions that were checked against tabulated enthalpies (of metal halides, carbonyls and RuO₄), all four methods put the way from the gaseous precursor to the film too far uphill, by a mean 1.6 to 1.9 eV a molecule (47% to 57% of the mean size). Their spread doesn't show this error, and how it's shared among the steps is unknown."], "members": [{"member": "Rh(111)", "note": "Rh(CH3NC(CH3)NCH2)(CO)2* has a ligand that touches its Rh only by another atom than the usual C, which is 2.82 Å away. Rh(CO)2* has a ligand that touches its Rh only by another atom than the usual C, which is 2.59 Å away.", "rev-vdW-DF2": 0.38, "r²SCAN+rVV10": 0.52, "optB88-vdW": 0.28, "RPBE": 0.0}, {"member": "RhAl(110)", "rev-vdW-DF2": 0.23, "r²SCAN+rVV10": 0.22, "optB88-vdW": 0.22, "RPBE": 0.31}], "agreement": {"margin": 0.05, "all methods but RPBE": {"on_each_member's_sign": {"agree": 2, "disagree": 0}, "on_each_pair's_order": {"agree": 1, "disagree": 0}}, "all methods": {"on_each_member's_sign": {"agree": 1, "disagree": 0, "too_close_to_tell": 1}, "on_each_pair's_order": {"agree": 0, "disagree": 1}}, "r²SCAN+rVV10 against rev-vdW-DF2": {"on_each_member's_sign": {"agree": 2, "disagree": 0}, "on_each_pair's_order": {"agree": 1, "disagree": 0}, "mean_difference": 0.065, "mean_absolute_difference_as_percent_of_the_mean_size": 24.6, "mean_absolute_difference_in_changes_between_members_as_percent_of_their_mean_size": 100.0}, "optB88-vdW against rev-vdW-DF2": {"on_each_member's_sign": {"agree": 2, "disagree": 0}, "on_each_pair's_order": {"agree": 1, "disagree": 0}, "mean_difference": -0.055, "mean_absolute_difference_as_percent_of_the_mean_size": 18.0, "mean_absolute_difference_in_changes_between_members_as_percent_of_their_mean_size": 60.0}, "RPBE against rev-vdW-DF2": {"on_each_member's_sign": {"agree": 1, "disagree": 0, "too_close_to_tell": 1}, "on_each_pair's_order": {"agree": 0, "disagree": 1}, "mean_difference": -0.15, "mean_absolute_difference_as_percent_of_the_mean_size": 75.4, "mean_absolute_difference_in_changes_between_members_as_percent_of_their_mean_size": 306.7}}}]}